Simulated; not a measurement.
{"formula": "Rb4Re6S13", "space_group": "C2/c", "property": "orbital make-up of the electronic states", "method": {"name": "r²SCAN+rVV10, with Löwdin's projections of the states", "program": "our DFT code", "known_error": "In our tests on 61 crystals, our DFT code and VASP agreed within 0.05 eV on a centre and 1 point on a share nine times in ten, but another choice of orbitals often changes a share by 10 to 60% of itself, and typically moves a centre by 0.1 eV, or by 0.3 for an early metal's d and 0.7 for a metal's p."}, "notes": ["Our DFT code projects the states on free atoms' orbitals, made orthogonal by Löwdin's method, and our own script averages over energy, so counts and shares are approximate.", "A shell's centre is the mean energy of the middle 80% of its filled states, over all its element's atoms, and its marks are the means around their 10% and 90% points. Its count includes its share of the bonds, so a formally empty shell has one too.", "Energies are from the valence-band top, and states are counted down to −12 eV, or −17 for Rb 4p and S 3p. A shell may have gaps between its marks, so its centre is a mean and needn't be a level. Weight in a distant band can pull a mark far out, and the centre too.", "The shares of the highest filled and the lowest empty state are means over any states that are degenerate with them. Those within 0.3 eV can differ, since a flatter band nearby can outweigh that state.", "The rest of the states lies in shells that aren't named, such as most elements' outer s, or in no orbital, as between the atoms. Most metals' empty p shells aren't projected on, so their neighbours' counts and shares take in part of that weight.", "These states are calculated without spin–orbit coupling, which would split Rb 4p and Re 5d.", "The remaining notes are on the crystal's structure and ground state.", "The gap in r²SCAN+rVV10 is typically 20 to 30% too narrow, by our tests."], "values": {"filled_shells": {"Rb 4p": {"electrons_per_atom": 6.0, "centre_eV": -11.08, "lower_mark_eV": -11.3, "upper_mark_eV": -10.9}, "Re 5d": {"electrons_per_atom": 5.5, "centre_eV": -3.54, "lower_mark_eV": -6.3, "upper_mark_eV": -1.0}, "S 3p": {"electrons_per_atom": 4.6, "centre_eV": -3.41, "lower_mark_eV": -6.1, "upper_mark_eV": -0.8}}, "shares_within_0.3_eV_of_the_valence_band_top_percent": {"S 3p": 82, "Re 5d": 14, "the rest": 4}, "shares_within_0.3_eV_of_the_conduction_band_bottom_percent": {"Re 5d": 51, "S 3p": 36, "the rest": 14}, "shares_of_the_highest_filled_state_percent": {"S 3p": 80, "Re 5d": 16, "the rest": 4}, "shares_of_the_lowest_empty_state_percent": {"Re 5d": 56, "S 3p": 35, "the rest": 9}}, "structure": {"cell": {"a": 9.69, "b": 16.722, "c": 13.952, "beta": 99.53}, "sites": [["Rb", "8f", 0.227, 0.0289, 0.3379], ["Rb", "8f", 0.2354, 0.3617, 0.3833], ["Re", "8f", 0.1211, 0.2213, 0.0761], ["Re", "8f", 0.1355, 0.2097, 0.8912], ["Re", "8f", 0.1659, 0.3489, 0.9791], ["S", "4e", 0, 0.8582, 0.25], ["S", "8f", 0.052, 0.1911, 0.3224], ["S", "8f", 0.0541, 0.2794, 0.5496], ["S", "8f", 0.061, 0.4834, 0.9465], ["S", "8f", 0.0993, 0.0954, 0.991], ["S", "8f", 0.1535, 0.3505, 0.1494], ["S", "8f", 0.1848, 0.3312, 0.811]], "relaxed_in": "r²SCAN+rVV10", "starting_structure": "a calculated one from the Materials Project"}, "ground_state": {"method": "r²SCAN+rVV10", "program": "our DFT code", "energy_above_hull_meV_per_atom": 4, "magnetic_order": "none"}, "notes_on_the_results": {"notes": ["The highest energy at which Rb 4p holds most of the states is −10.69 eV, and the next band begins 3.55 eV above that."]}, "run_times": {"this_property": ["Our DFT code, r²SCAN+rVV10 single point with density of states (46 atoms, 3×3×3 k-mesh, 196-point k-mesh for the density of states): 4.3 min on 16 vCPUs (AMD EPYC)."]}}